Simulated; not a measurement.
{"capacitor": "A film of wurtzite Al₀.₆₇Sc₀.₃₃N (0001), 8 cation planes thick, at the polar bulk's lattice, between Pt(111) electrodes, with 1 N removed and 1 O added for each outermost cation at the top face", "model": "It's a periodic stack at 0 K, which starts as one domain with abrupt, coherent interfaces, though the search may move their outermost anions. One slab of the electrode joins the film's top to the next image's bottom, which shorts the capacitor. The cell's area is 27.6 Å², each plane has 3 of the film's cations, and the electrodes are strained onto it. The alloy is one ordered arrangement, with the same composition in every layer, and its rarer cations in zigzag chains of neighbours across the film, so its gap can differ from a random alloy's. Unless a change is named, the film starts stoichiometric, in whole bilayers. Polarisation is counted from the flat, layered form's, so it points to the metal-polar face.", "method": "Plane-wave PAW DFT in VASP 6.6.1 at 520 eV, with 6 irreducible k-points, Gaussian smearing of 0.15 eV and no spin. For each face the learned potential PET-MAD proposed structures, from a basin-hopping search of the registry and the outermost atoms' places, at one orientation of the electrode. Where it found several low ones, they were ranked by three DFT steps each, in a film of 6 cation planes whose middle was held as in the bulk. The whole stack's atoms and its third cell vector were then relaxed in r²SCAN+rVV10, with PET-MAD proposing the steps. Every other method is a single point on that structure. A barrier is the distance from the Fermi level to the film's band edge, extrapolated to its outermost cations along the straight line of the electrostatic potential at its middle's atoms, whose slope is the field. In a polar (001) fluorite that line is fitted with a tail from each face, which falls to 31% a plane, so its field is the one that the middle would have without the faces' distortions. r²SCAN+rVV10's edges are those of a crystal that repeats the film's middle, on a Γ-centred mesh and without spin–orbit coupling. Each other method's edges are those, moved by its difference from r²SCAN+rVV10 in the bulk. r²SCAN+rVV10, PBEsol, LDA and RPBE, whose gaps are too small, are each self-consistent in the whole stack, as is TASK, whose gap is wider. The values with HSE06's edges keep r²SCAN+rVV10's potential and Fermi level in the stack. The polarisation is the Berry phase of the crystal that repeats the middle, and the displacement field adds the electrons' response to the film's field, by PBEsol's optical permittivity. A layer's offset is null where it lacks a fifth or more of the bulk's anions. A contact is a pair within 1.2 times the sum of its covalent radii, and isn't a bond where anions lie between two metals.", "known_errors": "These ideal interfaces miss our marks against measured ones, which are rough, oxidised and full of defects. Our 52 barriers with HSE06's edges are a mean of 0.6 eV (28%) off, counting three that we couldn't calculate as wholly wrong, and their changes between electrodes 0.47 eV (94%), with 71% of signs right. In GaN the Fermi level always came out too near the valence band, by up to 1.2 eV. In our own tests, HSE06 in the whole stack differed from its edges alone by a mean of 0.15 eV, and by up to 0.7 (25%). An electrode twice as thick moved two stacks' barriers by up to 0.07 eV (3%), and Quantum ESPRESSO matched VASP's PBEsol barriers to a mean of 0.01 eV (under 1%). The barriers' changes on switching also miss our mark. Eight are a mean of 0.7 eV (130%) from measured ones, which is worse than guessing no change. SrRuO₃'s screening length on BaTiO₃ is 2.1 and 3.4 times two measured ones. An electrode twice as thick moved two stacks' changes by 0.05 eV (14 and 10%). The four built-in voltages that we checked against measurements were a mean of 1.3 V (about 190%) off, and two had the wrong sign. These energies have no measured values to be checked against. Faces of nearly the same energy can have very different barriers, and the search can miss a lower one. Between HfO₂, Hf₀.₅Zr₀.₅O₂ and ZrO₂ on one electrode, beyond the usual shift between those films, 30% of the barriers differed by over 0.25 eV (14% of their mean), and the worst by 2.5 eV, which can reverse the change on switching. So such a difference may come from the face that was found, and not from the film or electrode.", "numerical_checks": {"polarised_upwards": "The relaxation took 4 DFT points, and left a largest force of 0.023 eV/Å. A single point with spin kept some moments, but changed the energy by under 0.005 eV a cell, which is too little to tell whether the stack is magnetic. A finer k-mesh moves PBEsol's barriers by up to 0.007 eV (0.2% of its gap), and the voltage across the film from -1.490 to -1.481 V (by 1%).", "polarised_downwards": "The relaxation took 5 DFT points, and left a largest force of 0.027 eV/Å. A single point with spin ended with moments of up to 0.44 µB, on Pt, and an energy 0.108 eV a cell lower. A finer k-mesh moves PBEsol's barriers by up to 0.021 eV (0.7% of its gap), and the voltage across the film from -0.342 to -0.346 V (by 1%). Spin moves r²SCAN+rVV10's barriers by up to 0.026 eV (0.8% of its gap), and the voltage across the film from -0.401 to -0.409 V (by 2%)."}, "doubts": ["Some of these results are doubtful; see the notes after them."], "the_film's_bulk": {"lattice": "stress-free", "atoms_in_its_cell": 12, "that_cell's_r²SCAN+rVV10_edges_A": [5.636, 5.657, 4.96], "angles_deg": [90.0, 90.0, 119.9], "gaps_eV": {"r²SCAN+rVV10": 3.28, "PBEsol": 2.8, "LDA": 2.75, "RPBE": 2.94, "TASK": 3.93, "HSE06": 4.2}, "the_polar_phase's_r²SCAN+rVV10_polarisation_across_the_film_uC_per_cm2": 106.3, "its_PBEsol_optical_permittivity": 5.7}, "the_electrodes": {"crystal": "fcc Pt", "face": "Pt(111)", "r²SCAN+rVV10_bulk_a_b_c_A": [3.935, 3.935, 3.935], "principal_strains_to_fit_the_film_percent": [1.8, 1.3], "atomic_planes": 5, "atoms_in_its_first_plane": {"Pt": 4}}, "on_switching": {"about": "Each polarity has its own lowest interfaces, so these include any change in their bonding or registry, which a real electrode may not follow. The effective screening length is ε₀ times the barrier's change over the displacement field's, and is negative where that bonding outweighs the imperfect screening.", "the_bottom_electrode": {"electron_barrier_with_the_polarisation_pointing_away_less_towards_it_eV": {"r²SCAN+rVV10": -0.63, "PBEsol": -0.59, "LDA": -0.57, "RPBE": -0.6, "TASK": -0.66, "the_methods_agree_in_sign": "yes", "PBEsol_on_a_finer_k-mesh": -0.58, "r²SCAN+rVV10_with_spin": -0.62}, "r²SCAN+rVV10_effective_screening_length_A": -0.028}, "the_top_electrode": {"electron_barrier_with_the_polarisation_pointing_away_less_towards_it_eV": {"r²SCAN+rVV10": 1.92, "PBEsol": 1.74, "LDA": 1.74, "RPBE": 1.76, "TASK": 2.15, "the_methods_agree_in_sign": "yes", "PBEsol_on_a_finer_k-mesh": 1.71, "r²SCAN+rVV10_with_spin": 1.89}, "r²SCAN+rVV10_effective_screening_length_A": 0.085}, "built-in_voltage_as_the_top's_electron_barrier_less_the_bottom's_interpolated_to_no_displacement_field_V": {"r²SCAN+rVV10": -1.11, "PBEsol": -0.98, "LDA": -0.99, "RPBE": -0.99, "TASK": -1.25, "the_methods_agree_in_sign": "yes"}, "mean_of_the_two_electron_barriers_upwards_less_downwards_eV": {"r²SCAN+rVV10": -1.27, "PBEsol": -1.17, "LDA": -1.15, "RPBE": -1.18, "TASK": -1.4, "the_methods_agree_in_sign": "yes"}, "energy_polarised_upwards_less_downwards_J_per_m2": {"r²SCAN+rVV10": 0.13, "PBEsol": 0.01, "LDA": -0.16, "RPBE": 0.53, "the_methods_agree_in_sign": "no", "PBEsol_on_a_finer_k-mesh": 0.04, "r²SCAN+rVV10_with_spin": 0.19}, "r²SCAN+rVV10_voltage_on_the_top_electrode_that_would_make_both_equally_stable_to_first_order_V": -0.06}, "what_the_change_does": {"about": "These are against the same capacitor with no change. The changed face was searched afresh, so they include any change in its reconstruction or registry, which can outweigh a small change's own effect. The N goes to N₂ and the O comes from O₂ at 0 K, with no zero-point energy or correction of the molecule's binding.", "without_the_change": "It stays polar, with 102% of the bulk's polarisation across its middle.", "polarised_upwards": {"outcome": "It stays polar, with 88% of the bulk's polarisation across its middle.", "shift_of_the_top's_electron_barrier_eV": {"r²SCAN+rVV10": -2.33, "PBEsol": -2.1, "LDA": -2.09, "RPBE": -2.12, "TASK": -2.61, "the_methods_agree_in_sign": "yes"}, "energy_of_the_change_eV_for_each_atom_replaced": {"r²SCAN+rVV10": -3.1, "PBEsol": -2.99, "LDA": -3.12, "RPBE": -2.91, "the_methods_agree_in_sign": "yes", "PBEsol_on_a_finer_k-mesh": -2.98, "r²SCAN+rVV10_with_spin": -3.1}}, "polarised_downwards": {"outcome": "It stays polar, with 103% of the bulk's polarisation across its middle.", "shift_of_the_top's_electron_barrier_eV": {"r²SCAN+rVV10": -0.07, "PBEsol": -0.03, "LDA": -0.04, "RPBE": -0.04, "TASK": -0.09, "the_methods_agree_in_sign": "too close to tell"}, "energy_of_the_change_eV_for_each_atom_replaced": {"r²SCAN+rVV10": -3.18, "PBEsol": -2.99, "LDA": -3.03, "RPBE": -3.22, "the_methods_agree_in_sign": "yes", "PBEsol_on_a_finer_k-mesh": -3.0, "r²SCAN+rVV10_with_spin": -3.21}}}, "polarised_upwards": {"outcome": "It stays polar, with 88% of the bulk's polarisation across its middle.", "between_the_outermost_cation_planes_A": 17.49, "barriers_at_the_bottom_and_top_eV": {"HSE06's edges on r²SCAN+rVV10's line-up": {"for_electrons": [1.91, 0.22], "for_holes": [1.84, 3.52]}, "r²SCAN+rVV10": {"for_electrons": [1.57, -0.11], "for_holes": [1.26, 2.94]}, "PBEsol": {"for_electrons": [1.27, -0.22], "for_holes": [1.07, 2.56]}, "LDA": {"for_electrons": [1.24, -0.26], "for_holes": [1.05, 2.56]}, "RPBE": {"for_electrons": [1.37, -0.14], "for_holes": [1.12, 2.62]}, "TASK": {"for_electrons": [2.03, 0.12], "for_holes": [1.44, 3.35]}, "PBEsol_on_a_finer_k-mesh": {"for_electrons": [1.27, -0.21], "for_holes": [1.07, 2.55]}}, "upward_field_in_the_film_MV_per_cm": {"r²SCAN+rVV10": -9.6, "PBEsol": -8.5, "LDA": -8.6, "RPBE": -8.6, "TASK": -10.9}, "r²SCAN+rVV10_in_the_middle": {"upward_polarisation_of_its_structure_at_no_field_uC_per_cm2": 93.5, "upward_displacement_field_uC_per_cm2": 88.7, "strain_across_the_film_percent": -1.3}, "r²SCAN+rVV10_cation_planes_from_the_bottom": {"height_A": [0.0, 2.47, 4.93, 7.38, 9.82, 12.27, 14.71, 17.49], "cations'_offset_above_their_layer's_anions_A": [0.37, 0.44, 0.44, 0.44, 0.44, 0.43, 0.42, null], "that_offset_in_the_bulk_A": [0.5, 0.5, 0.5, 0.5, 0.5, 0.5, 0.5, 0.5], "states_at_the_Fermi_level_per_eV_and_cation": [0.022, 0.006, 0.00055, 0.00016, 8.8e-05, 0.00031, 0.0024, 0.052], "cations'_mean_Bader_charge_e": [2.23, 2.23, 2.23, 2.23, 2.23, 2.23, 2.25, 2.14]}, "r²SCAN+rVV10_interfaces": {"bottom": {"outermost_cations_to_the_electrode's_first_plane_A": 2.54, "that_plane's_buckling_A": 0.41, "outermost_non-metals'_heights_beyond_those_cations_A": {"N": [0.2, 0.46, 0.46]}, "contacts_from_the_film_to_the_electrode": [{"pair": "N–Pt", "per_nm2": 10.9, "shortest_and_mean_A": [2.1, 2.15]}, {"pair": "Sc–Pt", "per_nm2": 14.5, "shortest_and_mean_A": [2.62, 3.28]}, {"pair": "Al–Pt", "per_nm2": 21.7, "shortest_and_mean_A": [2.99, 3.03]}], "Bader_charge_of_the_electrode's_nearer_half_e_per_nm2": 0.33, "outermost_non-metals'_mean_Bader_charges_e": {"N": -1.85}, "search": "PET-MAD relaxed 192 structures, and DFT tried 4. In J/m² over the chosen one they had 0.00, 0.01, 0.24, 0.23 in r²SCAN+rVV10, roughly, and 0.00, 0.07, 0.19, 0.21 on PET-MAD."}, "top": {"outermost_cations_to_the_electrode's_first_plane_A": 2.1, "that_plane's_buckling_A": 0.13, "outermost_non-metals'_heights_beyond_those_cations_A": {"O": [-0.89, -0.89, -0.86]}, "contacts_from_the_film_to_the_electrode": [{"pair": "Al–Pt", "per_nm2": 14.5, "shortest_and_mean_A": [2.33, 2.49]}, {"pair": "Sc–Pt", "per_nm2": 10.9, "shortest_and_mean_A": [2.61, 2.62]}], "Bader_charge_of_the_electrode's_nearer_half_e_per_nm2": -9.79, "outermost_non-metals'_mean_Bader_charges_e": {"O": -1.67}, "search": "PET-MAD relaxed 192 structures, and DFT tried 2. In J/m² over the chosen one they had 0.00, 0.02 in r²SCAN+rVV10, roughly, and 0.00, 0.07 on PET-MAD."}}, "r²SCAN+rVV10_structure": {"formula": "N21Sc8Al16O3Pt20", "cell_A": [[5.636, 0.0, 0.0], [-2.818, 4.905, 0.0], [0.468, -2.497, 31.212]], "atoms_x_y_z_A": "Pt 2.82 3.25 -4.83; Pt 4.13 0.82 -4.83; Pt 1.39 0.90 -4.81; Pt -0.04 3.31 -4.75; Pt 5.59 0.01 -2.80; Pt 4.28 2.33 -2.48; Pt 1.46 2.59 -2.48; Pt -0.21 4.90 -2.39; N 4.57 1.85 -0.46; N 1.75 3.07 -0.46; N 2.09 0.01 -0.20; Sc 5.58 0.01 -0.18; Al 0.01 3.24 0.09; Al 2.82 1.68 0.09; N 0.09 3.12 1.98; N 2.91 1.80 1.98; N 5.49 0.01 2.14; Sc 1.94 0.01 2.37; Al -0.95 1.68 2.53; Al 1.87 3.24 2.53; N -1.02 1.79 4.42; N 1.80 3.14 4.42; N 2.02 0.01 4.63; Sc 5.58 0.01 4.85; Al 0.02 3.23 4.97; Al 2.84 1.69 4.97; N 0.10 3.13 6.86; N 2.91 1.79 6.86; N 5.50 0.01 7.09; Sc 1.95 0.01 7.28; Al -0.95 1.69 7.42; Al 1.87 3.23 7.42; N -1.02 1.79 9.31; N 1.79 3.13 9.31; N 2.03 0.01 9.53; Sc 5.57 0.01 9.73; Al 0.02 3.23 9.87; Al 2.84 1.69 9.87; N 0.10 3.13 11.76; N 2.92 1.79 11.76; N 5.50 0.01 12.00; Sc 1.96 0.01 12.17; Al -0.95 1.70 12.32; Al 1.87 3.22 12.33; N -1.03 1.81 14.21; N 1.79 3.11 14.22; N 2.06 0.00 14.44; Sc 5.58 0.01 14.57; Al 0.02 3.23 14.77; Al 2.84 1.68 14.77; O 2.94 1.92 16.60; O 0.14 3.00 16.60; O 2.46 4.89 16.62; Al 1.85 3.27 17.35; Sc -0.97 4.90 17.51; Al 4.66 1.62 17.60; Pt 3.30 0.74 19.55; Pt -1.04 3.25 19.55; Pt 0.46 0.86 19.56; Pt 1.84 3.24 19.68; Pt -0.95 4.90 21.91; Pt 1.88 4.90 21.93; Pt 0.43 2.45 21.93; Pt 3.27 2.43 21.93; Pt 1.84 1.61 24.17; Pt 0.43 4.07 24.17; Pt 4.66 1.62 24.18; Pt 3.25 4.08 24.19"}}, "polarised_downwards": {"outcome": "It stays polar, with 103% of the bulk's polarisation across its middle.", "between_the_outermost_cation_planes_A": 17.53, "barriers_at_the_bottom_and_top_eV": {"HSE06's edges on r²SCAN+rVV10's line-up": {"for_electrons": [2.54, 2.14], "for_holes": [1.76, 2.16]}, "r²SCAN+rVV10": {"for_electrons": [2.2, 1.8], "for_holes": [1.18, 1.58]}, "PBEsol": {"for_electrons": [1.87, 1.52], "for_holes": [1.03, 1.37]}, "LDA": {"for_electrons": [1.82, 1.47], "for_holes": [1.03, 1.38]}, "RPBE": {"for_electrons": [1.97, 1.62], "for_holes": [1.07, 1.42]}, "TASK": {"for_electrons": [2.7, 2.27], "for_holes": [1.33, 1.76]}, "PBEsol_on_a_finer_k-mesh": {"for_electrons": [1.85, 1.5], "for_holes": [1.05, 1.39]}, "r²SCAN+rVV10_with_spin": {"for_electrons": [2.18, 1.78], "for_holes": [1.2, 1.61]}}, "upward_field_in_the_film_MV_per_cm": {"r²SCAN+rVV10": -2.3, "PBEsol": -2.0, "LDA": -2.0, "RPBE": -2.0, "TASK": -2.4}, "r²SCAN+rVV10_in_the_middle": {"upward_polarisation_of_its_structure_at_no_field_uC_per_cm2": -109.2, "upward_displacement_field_uC_per_cm2": -110.4, "strain_across_the_film_percent": 0.2}, "r²SCAN+rVV10_cation_planes_from_the_bottom": {"height_A": [0.0, 2.54, 5.03, 7.51, 10.0, 12.48, 14.99, 17.53], "cations'_offset_above_their_layer's_anions_A": [-0.57, -0.52, -0.52, -0.52, -0.52, -0.53, -0.52, null], "that_offset_in_the_bulk_A": [-0.5, -0.5, -0.5, -0.5, -0.5, -0.5, -0.5, -0.5], "states_at_the_Fermi_level_per_eV_and_cation": [0.021, 0.012, 0.00071, 0.00031, 5.2e-05, 0.00026, 0.0015, 0.018], "cations'_mean_Bader_charge_e": [2.18, 2.23, 2.23, 2.23, 2.23, 2.22, 2.23, 2.29]}, "r²SCAN+rVV10_interfaces": {"bottom": {"outermost_cations_to_the_electrode's_first_plane_A": 2.4, "that_plane's_buckling_A": 0.12, "outermost_non-metals'_heights_beyond_those_cations_A": {"N": [-0.63, -0.63, -0.43]}, "contacts_from_the_film_to_the_electrode": [{"pair": "Al–Pt", "per_nm2": 10.9, "shortest_and_mean_A": [2.51, 2.7]}, {"pair": "Sc–Pt", "per_nm2": 14.5, "shortest_and_mean_A": [2.68, 3.13]}], "Bader_charge_of_the_electrode's_nearer_half_e_per_nm2": -5.3, "outermost_non-metals'_mean_Bader_charges_e": {"N": -2.18}, "search": "PET-MAD relaxed 192 structures, and DFT tried 4. In J/m² over the chosen one they had 0.00, 0.02, 0.01, 0.26 in r²SCAN+rVV10, roughly, and 0.00, 0.01, 0.03, 0.30 on PET-MAD."}, "top": {"outermost_cations_to_the_electrode's_first_plane_A": 2.91, "that_plane's_buckling_A": 0.09, "outermost_non-metals'_heights_beyond_those_cations_A": {"O": [-0.05, 0.25, 0.26]}, "contacts_from_the_film_to_the_electrode": [{"pair": "Sc–Pt", "per_nm2": 10.9, "shortest_and_mean_A": [2.62, 3.15]}], "Bader_charge_of_the_electrode's_nearer_half_e_per_nm2": -2.33, "outermost_non-metals'_mean_Bader_charges_e": {"O": -1.61}, "search": "PET-MAD relaxed 192 structures, and DFT tried 4. In J/m² over the chosen one they had 0.00, 0.01, 0.06, 0.06 in r²SCAN+rVV10, roughly, and 0.00, 0.01, 0.02, 0.02 on PET-MAD."}}, "r²SCAN+rVV10_structure": {"formula": "Sc8Al16N21O3Pt20", "cell_A": [[5.636, 0.0, 0.0], [-2.818, 4.905, 0.0], [2.305, 1.75, 31.846]], "atoms_x_y_z_A": "Pt -1.90 4.37 -6.94; Pt 0.92 4.38 -6.94; Pt -0.50 1.92 -6.92; Pt 2.32 1.92 -6.87; Pt 0.90 1.11 -4.71; Pt -0.49 3.55 -4.71; Pt 3.75 1.10 -4.68; Pt 2.34 3.57 -4.68; Pt 2.31 0.27 -2.48; Pt 0.90 2.72 -2.39; Pt 3.73 2.74 -2.37; Pt 5.15 0.27 -2.36; Sc 3.35 0.33 -0.01; Al 3.43 3.55 0.00; Al 0.61 2.01 0.01; N -0.19 0.33 0.43; N 2.39 2.10 0.63; N -0.43 3.46 0.63; Al 2.46 2.00 2.51; Al -0.36 3.56 2.51; Sc 5.34 0.33 2.59; N 3.27 0.33 2.96; N 3.50 3.46 3.11; N 0.68 2.11 3.11; Al 3.43 3.56 4.99; Al 0.61 2.01 4.99; Sc 3.35 0.33 5.10; N 5.44 0.33 5.43; N 2.38 2.12 5.60; N -0.43 3.45 5.60; Al 2.46 2.02 7.48; Al -0.36 3.55 7.48; Sc 5.36 0.33 7.59; N 3.26 0.33 7.90; N 3.51 3.45 8.10; N 0.69 2.12 8.10; Al 3.43 3.55 9.97; Al 0.61 2.02 9.97; Sc 3.33 0.33 10.05; N 5.43 0.33 10.35; N 2.38 2.12 10.59; N -0.44 3.46 10.59; Al 2.46 2.01 12.48; Al -0.36 3.56 12.48; Sc 5.36 0.33 12.49; N 3.29 0.33 12.88; N 3.49 3.48 13.07; N 0.67 2.09 13.07; Al 3.42 3.60 14.95; Al 0.60 1.98 14.95; Sc 3.41 0.33 15.05; N -0.17 0.33 15.51; N 2.40 2.12 15.51; N -0.42 3.45 15.51; Al 2.45 2.00 17.35; Al -0.37 3.58 17.36; O 3.20 0.33 17.48; O 0.71 2.19 17.78; O 3.52 3.39 17.79; Sc 5.34 0.34 17.89; Pt 4.59 0.42 20.39; Pt 1.76 0.41 20.43; Pt 0.35 2.90 20.47; Pt 3.17 2.85 20.48; Pt 1.80 2.03 22.72; Pt -2.44 4.50 22.72; Pt 0.38 4.48 22.72; Pt -1.03 2.03 22.73"}}, "notes_on_the_results": {"doubts": ["With the film polarised upwards, in r²SCAN+rVV10 a band edge at a face is within 0.3 eV of the Fermi level or past it, so carriers may spill into the film and screen it more than they would with the true gap."]}, "run_times": ["r²SCAN+rVV10 relaxation of the film's bulk crystal in VASP (12 atoms): 1,844 s on 32 vCPUs (AMD EPYC).", "r²SCAN+rVV10, PBEsol, LDA, RPBE, TASK band edges of the film's bulk crystal in VASP (12 atoms): 82 s on 32 vCPUs (Intel Xeon).", "HSE06 band edges of the film's bulk crystal in VASP (12 atoms): 927 s on 32 vCPUs (AMD EPYC).", "r²SCAN+rVV10 Berry phases and PBEsol optical permittivity of the film's bulk crystal in VASP (12 atoms): 672 s on 32 vCPUs (AMD EPYC).", "r²SCAN+rVV10 relaxation of an electrode's bulk crystal in VASP (4 atoms): 309 s on 16 vCPUs (AMD EPYC).", "r²SCAN+rVV10 relaxation and single points of a molecule in VASP, 2 runs (2 atoms): 178 to 313 s each on 16 vCPUs (AMD EPYC).", "search for an interface's structure with the learned potential PET-MAD, 4 runs (44 atoms): 231 to 288 s each on 32 vCPUs (AMD EPYC, Intel Xeon).", "first relaxation of a capacitor with the learned potential PET-MAD, 16 runs (56 to 68 atoms): 13 to 146 s each on 8 vCPUs (AMD EPYC, Intel Xeon).", "r²SCAN+rVV10 relaxation of a capacitor in VASP, with steps from PET-MAD, 16 runs (56 to 68 atoms): 613 to 1,833 s each on 32 vCPUs (AMD EPYC, Intel Xeon).", "r²SCAN+rVV10 single point of a capacitor in VASP, with Bader charges by critic2, 3 runs (68 atoms): 430 to 528 s each on 32 vCPUs (AMD EPYC, Intel Xeon).", "PBEsol, LDA, RPBE single points of a capacitor in VASP, 3 runs (68 atoms): 455 to 466 s each on 32 vCPUs (AMD EPYC).", "PBEsol single point of a capacitor in VASP, 3 runs (68 atoms): 330 to 540 s each on 32 vCPUs (AMD EPYC, Intel Xeon).", "r²SCAN+rVV10 single point of a capacitor with spin in VASP, 3 runs (68 atoms): 1,047 to 1,695 s each on 32 vCPUs (AMD EPYC, Intel Xeon).", "TASK single point of a capacitor in VASP, 3 runs (68 atoms): 383 to 625 s each on 32 vCPUs (AMD EPYC, Intel Xeon).", "r²SCAN+rVV10 band edges and Berry phase of a crystal that repeats the film's middle in VASP, 3 runs (12 atoms): 91 to 129 s each on 32 vCPUs (AMD EPYC)."]}